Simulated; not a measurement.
{"formula": "YCo3O6", "space_group": "C2/m", "property": "lattice thermal conductivity", "of": {"temperature_K": 600}, "method": {"name": "the phonons' Boltzmann equation with three-phonon, four-phonon and isotope scattering, and wave-like tunnelling between branches, on forces from r²SCAN+U", "program": "The DFT code, phono3py 4.13 and FourPhonon 1.3, with our own scripts for the force constants", "known_error": "In our test of r²SCAN near 300 K on 44 crystals that are bonded in three dimensions, it lay typically 13% above single crystals' measured values and 50% above polycrystals', and one in ten was off by a factor of 2."}, "notes": ["The conductivity is a mean over directions, for the perfect lattice as it is at 0 K, whether or not that survives to this temperature.", "The force constants were fitted to the forces in 142 randomly displaced supercells, with Born charges found by perturbation theory with r²SCAN+U.", "The strongest bonds set the cubic forces' share, which says little of a loosely held atom.", "The carriers' medians are weighted by the heat that each mode carries, and that of the free path needn't be the product of the other two. These medians follow whichever modes still carry the heat, so more scattering can raise them.", "The carriers' speed along a direction is only its part that way, and the figures that name no direction are of the mean.", "Branches are counted from the lowest at each wavevector.", "The phonons' mesh has 990 wavevectors, and a listed mode's share of the heat is that of all its equivalent wavevectors together. The modes nearest Γ also stand for the longer waves that the mesh misses, so their shares, and those of the lowest frequencies, depend on the mesh.", "Tunnelling between branches is in the conductivity, and is left out of the shares of the heat and of the medians.", "The crystal is taken as perfectly ordered, and any mixing of its elements on one kind of site, as in a solid solution, would usually lower the conductivity, and greatly if their masses differ widely.", "An element's sites are numbered in the order in which the structure lists them.", "Wavevectors q are in the reciprocal axes of the conventional cell.", "The remaining notes are on the crystal's structure and ground state.", "In a compound of low-spin Fe, Co or Ni without moments, the gap in r²SCAN+U can be too wide as well as too narrow."], "values": {"conductivity_W_per_m_K": 15, "conductivity_by_axis_W_per_m_K": {"a": 21, "b": 16, "c": 8.1}, "principal_conductivities_W_per_m_K": [6.7, 16, 21], "isotopically_pure_conductivity_W_per_m_K": 15, "conductivity_in_100_nm_grains_W_per_m_K": 11, "conductivity_by_axis_within_one_100_nm_grain_W_per_m_K": {"a": 16, "b": 13, "c": 5.6}, "frequency_below_which_heat_is_carried_in_100_nm_grains_cm-1": {"50%": 195, "90%": 358}, "percent_of_heat_by_the_lowest_three_branches_in_100_nm_grains": 37, "lattice_thermal_diffusivity_mm2_per_s": 4.2, "isochoric_heat_capacity_MJ_per_m3_K": 3.47, "heat_carriers": {"median_free_path_nm": 14, "median_speed_km_per_s": 3.9, "median_lifetime_ps": 3.8, "percent_of_heat_capacity_that_carries_half_the_heat": 4.4}, "heat_carriers_along_the_best_direction": {"median_speed_km_per_s": 3.3, "median_lifetime_ps": 3.6, "percent_of_heat_capacity_that_carries_half_the_heat": 3.1}, "heat_carriers_along_the_worst_direction": {"median_speed_km_per_s": 2.7, "median_lifetime_ps": 7.8, "percent_of_heat_capacity_that_carries_half_the_heat": 0.41}, "frequency_below_which_heat_is_carried_cm-1": {"50%": 179, "90%": 349}, "percent_of_heat_by_frequency_cm-1": {"0 to 50": 14, "50 to 100": 19, "100 to 150": 10, "150 to 200": 16, "200 to 250": 9, "250 to 300": 11, "300 to 350": 12, "350 to 400": 6, "over 400": 4}, "percent_of_heat_by_branch": {"1": 15, "2": 14, "3": 17, "4": 9, "5": 8, "6": 3, "7 to 30": 33}, "modes_that_carry_the_most_heat": [{"branch": 3, "at": "q = (1/11, 0, 0)", "equivalent_wavevectors": 2, "frequency_cm-1": 49, "speed_km_per_s": 7.6, "lifetime_ps": 49, "percent_of_heat": 2.4}, {"branch": 2, "at": "q = (1/11, 0, −1/9)", "equivalent_wavevectors": 2, "frequency_cm-1": 33, "speed_km_per_s": 4.3, "lifetime_ps": 82, "percent_of_heat": 1.4}, {"branch": 3, "at": "q = (0, 0, 1/9)", "equivalent_wavevectors": 2, "frequency_cm-1": 48, "speed_km_per_s": 6.7, "lifetime_ps": 32, "percent_of_heat": 1.4}, {"branch": 3, "at": "q = (0, 1/5, 0)", "equivalent_wavevectors": 2, "frequency_cm-1": 63, "speed_km_per_s": 7.7, "lifetime_ps": 20, "percent_of_heat": 1.4}, {"branch": 1, "at": "q = (1/11, 0, −1/9)", "equivalent_wavevectors": 2, "frequency_cm-1": 30, "speed_km_per_s": 4.0, "lifetime_ps": 68, "percent_of_heat": 1.0}, {"branch": 3, "at": "q = (1/11, 1/5, −1/9)", "equivalent_wavevectors": 4, "frequency_cm-1": 79, "speed_km_per_s": 6.7, "lifetime_ps": 13, "percent_of_heat": 1.0}, {"branch": 3, "at": "q = (1/11, 1/5, 0)", "equivalent_wavevectors": 4, "frequency_cm-1": 82, "speed_km_per_s": 7.5, "lifetime_ps": 9.5, "percent_of_heat": 0.9}, {"branch": 2, "at": "q = (0, 1/5, 1/9)", "equivalent_wavevectors": 4, "frequency_cm-1": 46, "speed_km_per_s": 4.3, "lifetime_ps": 28, "percent_of_heat": 0.9}], "heat_capacity_weighted_anharmonic_linewidth_percent_of_frequency": 1.2, "cubic_forces_at_classical_thermal_displacements_percent_of_harmonic": 18, "four_phonon_percent_of_heat_carrying_phonons_scattering": 7, "tunnelling_percent_of_conductivity": 3}, "structure": {"cell": {"a": 4.877, "b": 8.441, "c": 5.483, "beta": 107.16}, "sites": [["Y", "2a", 0, 0, 0], ["Co", "2d", 0, 0.5, 0.5], ["Co", "4h", 0, 0.1685, 0.5], ["O", "4i", 0.2269, 0, 0.6914], ["O", "8j", 0.2325, 0.335, 0.6935]], "relaxed_in": "r²SCAN+U (U = 2.3 eV on Co)", "starting_structure": "a guess, made by putting other elements into another crystal's structure, and relaxing or resizing it with learned potentials"}, "ground_state": {"method": "r²SCAN+U", "program": "dft", "energy_above_hull_meV_per_atom": 20, "magnetic_order": "none"}, "notes_on_the_results": {"notes": ["The direction of the lowest principal value lies 1° from the normal to a and b.", "The conductivity would be 8% higher without four-phonon scattering, and unchanged in the relaxation-time approximation.", "Our own correction for the longest sound waves, which phono3py's mesh samples poorly, gives 7% of the conductivity.", "The grains' walls are taken to scatter every phonon. The conductivity in grains includes 0.46 W/(m K) of tunnelling, which was calculated again with the walls' scattering added to the modes' widths. The values by axis within one grain include tunnelling.", "Tunnelling isn't calculated again for the mean values without four-phonon scattering and with one isotope of each element, but is held at 0.45 W/(m K).", "By the fitted force constants, the lowest optical mode at Γ is 144 cm⁻¹, moving the atoms mostly along a, with 74% of its kinetic energy on Y and 19% on Co (16% on Co2); and the lowest mode of the waves that double the cell, at q = (0, 0, 1/2), is 86 cm⁻¹, moving the atoms mostly along a, with 68% of its kinetic energy on Co (48% on Co2 and 20% on Co1) and 32% on O (23% on O2). A mode can be low because its atoms are heavy, so these shares needn't show which atom is held most loosely.", "A separate calculation of its harmonic spectrum, by frozen waves, found no imaginary mode at its own wavevectors."]}, "run_times": {"this_property": ["Drawing of randomly displaced supercells: 1 s on 4 vCPUs (AMD EPYC).", "r²SCAN+U single point, 134 runs: from 9 s (30 atoms, 2×2×2 k-mesh) to 27 s (50 atoms, 9 k-points) on 4 vCPUs (AMD EPYC), summing to 41 min.", "r²SCAN+U single point, 12 runs (50 atoms): from 9 s (12 k-points) to 15 s (16 k-points) on 16 vCPUs (AMD EPYC), summing to 2.3 min.", "r²SCAN+U DFPT permittivity and Born charges with their ground state (10 atoms, 180 k-points, further k-points of its own for the field's response): 16 s on 16 vCPUs (AMD EPYC).", "phono3py and FourPhonon, phonon Boltzmann transport with three-phonon scattering and randomly sampled four-phonon processes, after a fit of force constants to given forces (10 atoms, 990 three-phonon q-points): 5.2 min on 16 vCPUs (AMD EPYC).", "Together these used 4.8 vCPU-hours."]}}